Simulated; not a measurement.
{"formula": "Y10Au3As8O10", "space_group": "I4", "property": "relaxed structure and formation energy", "method": {"name": "r²SCAN", "program": "dft", "known_error": "On compounds other than oxides and halides in our tests, it missed measured formation enthalpies by 0.06 eV per atom and volumes by 1.6% on average. Its competing phases and elements may have used any of our builds. Put on one zero, their energies agreed within 0.13 meV per atom in nine of ten, but about one magnetic run in fifty ended in another state."}, "notes": ["A learned potential took the relaxation's first steps, and DFT finished it. No distortion of lower symmetry was looked for, except any that an order of spins or orbitals brings, so the crystal may be unstable against one.", "The values with spin–orbit coupling rest on a further run, with no atom moved. All the others leave it out.", "The hull is built from a list of measured and predicted phases of these elements, in the same method. Most of those were relaxed by a learned potential and then loosely by DFT, which in a few left the potential's cell as it was.", "In our tests the cohesive energies of 22 transition metals missed by 0.4 eV per atom on average, and a compound carries its elements' errors in proportion.", "The states at the Fermi level are averaged over about 0.1 eV.", "A label such as Y1 counts that element's sites, in the structure's order.", "Our list of phases has no other structure of this formula, so none was compared."], "values": {"formation_energy_eV_per_atom": -2.482, "energy_above_hull_meV_per_atom": 1, "cohesive_energy_eV_per_atom": 5.8, "band_gap_eV": 0.0, "states_at_fermi_level_per_eV_per_atom": 0.05, "unenhanced_sommerfeld_coefficient_mJ_per_K2_per_mol_of_atoms": 0.12, "density_g_per_cm3": 6.57, "volume_Å3_per_atom": 18.25, "magnetic_order": "none", "formation_energy_with_spin_orbit_eV_per_atom": -2.486, "band_gap_with_spin_orbit_eV": 0.0, "states_at_fermi_level_with_spin_orbit_per_eV_per_atom": 0.05, "dimensions_of_bonding": 3, "is_polar": true, "nearest_neighbours_Å": {"Y–O": 2.23, "As–As": 2.52, "Au–As": 2.53}, "neighbours": {"Y1 and Y2": "4 O at 2.29 Å and 4 As at 3.20 to 3.21 Å [YO₄As₄ cube]", "Y3 and Y4": "4 O at 2.23 to 2.29 Å, 3 As at 3.11 to 3.27 Å and 1 Au at 3.22 to 3.24 Å", "Au1": "4 As at 2.53 Å [AuAs₄ square]", "Au2": "4 As (2 at 2.54 and 2 at 2.59 Å) and 4 Y (2 at 3.22 and 2 at 3.24 Å) [AuAs₄ square, angles 82 to 98°]", "As1": "1 As at 2.52 Å, 1 Au at 2.59 Å (As–As–Au 104°) and 4 Y at 3.11 to 3.21 Å", "As2": "1 As at 2.52 Å, 2 Au at 2.53 and 2.54 Å and 4 Y at 3.18 to 3.27 Å", "O1 and O3": "4 Y at 2.23 to 2.29 Å", "O2": "4 Y (1 at 2.23, 2 at 2.26 and 1 at 2.29 Å)"}, "shortest_distances_of_other_pairs_Å": {"Y–Y": 3.47}, "lowest_mixture_of_other_formulas": [{"formula": "Y2O3", "space_group": "Ia-3", "share_of_atoms": 0.538, "formation_energy_eV_per_atom": -3.871, "structure_is_from": "the Materials Project"}, {"formula": "Au2As3", "space_group": "C2/m", "share_of_atoms": 0.242, "formation_energy_eV_per_atom": -0.048, "structure_is_by_analogy": true}, {"formula": "YAs", "space_group": "Fm-3m", "share_of_atoms": 0.215, "formation_energy_eV_per_atom": -1.816, "structure_is_from": "the Materials Project"}, {"formula": "As", "share_of_atoms": 0.005}], "energy_above_that_mixture_meV_per_atom": 1}, "structure": {"cell": {"a": 8.975, "c": 14.048}, "sites": [["Y", "2a", 0, 0, 0], ["Y", "2a", 0, 0, 0.3327], ["Y", "8c", 0.0996, 0.2953, 0.4886], ["Y", "8c", 0.0997, 0.2946, 0.844], ["Au", "2a", 0, 0, 0.6914], ["Au", "4b", 0, 0.5, 0.1672], ["As", "8c", 0.0927, 0.7733, 0.1668], ["As", "8c", 0.128, 0.7522, 0.6645], ["O", "4b", 0, 0.5, 0.4162], ["O", "8c", 0.1004, 0.8019, 0.9202], ["O", "8c", 0.1005, 0.8024, 0.4129]], "relaxed_in": "r²SCAN", "before_relaxation": {"source": "a guess, made by putting other elements into another crystal's structure, and relaxing or resizing it with learned potentials", "space_group": "I4", "cell": {"a": 8.931, "c": 14.113}, "sites": [["Y", "2a", 0, 0, 0], ["Y", "2a", 0, 0, 0.3291], ["Y", "8c", 0.0983, 0.2949, 0.4862], ["Y", "8c", 0.0991, 0.2927, 0.8419], ["Au", "2a", 0, 0, 0.7031], ["Au", "4b", 0, 0.5, 0.1676], ["As", "8c", 0.0931, 0.772, 0.1658], ["As", "8c", 0.1254, 0.7528, 0.6593], ["O", "4b", 0, 0.5, 0.4138], ["O", "8c", 0.1002, 0.8013, 0.9199], ["O", "8c", 0.1011, 0.8024, 0.4095]]}}, "notes_on_the_results": {"notes": ["Through their 4 As and 4 O, Y1 and Y2 each share a face with 1 Y, edges with 8 Y, and corners with 4 Y and 4 Au. Through their 3 As and 4 O, Y3 and Y4 each share a face with 1 Y, edges with 7 Y and 2 Au, and corners with 4 Y and 1 Au. Through its 4 As, Au1 shares edges with 8 Y, and corners with 4 Au (Au–As–Au 125°). Through its 4 As, Au2 shares edges with 4 Y, and corners with 8 Y and 2 Au (Au–As–Au 125°).", "The formation energy is relative to hcp Y (ferromagnetic in r²SCAN, unlike the real metal; the moments lower that metal by about 40 meV per Y atom), fcc Au, black As (not its usual form) and O₂ molecules.", "The relaxed crystal is itself among the listed phases, one built by analogy with a form of Sm₁₀Au₃As₈O₁₀.", "No lower state came from starting with parallel spins."]}, "run_times": {"relaxation_and_ground_state": ["The learned potential PET-MAD, first guess at the structure, which DFT may not use (31 atoms): 14 s on 4 vCPUs (AMD EPYC).", "r²SCAN single point (31 atoms, 16 k-points, spin-polarised): 50 s on 4 vCPUs (Intel Xeon).", "r²SCAN single point, 4 runs (31 atoms): from 25 s (4×4×4 k-mesh, light settings) to 50 s (200 k-points) on 16 vCPUs (Intel Xeon), summing to 2.3 min.", "r²SCAN relaxation (31 atoms, 75 k-points, 6 steps): 59 s on 16 vCPUs (Intel Xeon).", "r²SCAN single point with band energies (31 atoms, 75 k-points, bands at 80 k-points): 92 s on 16 vCPUs (Intel Xeon).", "r²SCAN single point with density of states (31 atoms, 32 k-points, 256-point k-mesh for the density of states): 17 s on 16 vCPUs (AMD EPYC).", "r²SCAN+SOC single point with density of states (31 atoms, 32 k-points, 256-point k-mesh for the density of states): 2.6 min on 16 vCPUs (Intel Xeon).", "Together these used 2.1 vCPU-hours."]}}